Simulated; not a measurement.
{"formula": "RhHfTe4", "space_group": "P2/m", "property": "orbital make-up of the electronic states", "method": {"name": "r²SCAN+rVV10, with Löwdin's projections of the states", "program": "our DFT code", "known_error": "In our tests on 61 crystals, our DFT code and VASP agreed within 0.05 eV on a centre and 1 point on a share nine times in ten, but another choice of orbitals often changes a share by 10 to 60% of itself, and typically moves a centre by 0.1 eV, or by 0.3 for an early metal's d and 0.7 for a metal's p."}, "notes": ["Our DFT code projects the states on free atoms' orbitals, made orthogonal by Löwdin's method, and our own script averages over energy, so counts and shares are approximate.", "A shell's centre is the mean energy of the middle 80% of its filled states, over all its element's atoms, and its marks are the means around their 10% and 90% points. Its count includes its share of the bonds, so a formally empty shell has one too.", "Energies are from the Fermi level, and states are counted down to −12 eV, or −17 for Hf 5d, Te 5s and Te 5p. A shell may have gaps between its marks, so its centre is a mean and needn't be a level. Weight in a distant band can pull a mark far out, and the centre too.", "Densities of states are of both spins, and are converged to about 5%, except beside narrow peaks and in dips. Those at the Fermi level are averaged over about 0.1 eV, so beside a steep edge they take in its tail.", "The rest of the states lies in shells that aren't named, such as most elements' outer s, or in no orbital, as between the atoms. Most metals' empty p shells aren't projected on, so their neighbours' counts and shares take in part of that weight.", "These states are calculated without spin–orbit coupling, which would split Hf 5d and Te 5p."], "structure": {"cell": {"a": 6.331, "b": 3.884, "c": 6.848, "beta": 91.83}, "sites": [["Rh", "1a", 0, 0, 0], ["Hf", "1e", 0.5, 0.5, 0], ["Te", "2m", 0.3171, 0, 0.7388], ["Te", "2n", 0.1463, 0.5, 0.2407]], "relaxed_in": "r²SCAN+rVV10", "starting_structure": "a calculated one from the Alexandria database"}, "values": {"filled_shells": {"Rh 4d": {"electrons_per_atom": 8.3, "centre_eV": -2.69, "lower_mark_eV": -4.5, "upper_mark_eV": -1.0}, "Hf 5d": {"electrons_per_atom": 2.9, "centre_eV": null, "lower_mark_eV": null, "upper_mark_eV": -1.1}, "Te 5s": {"electrons_per_atom": 1.8, "centre_eV": -11.26, "lower_mark_eV": -12.2, "upper_mark_eV": -7.5}, "Te 5p": {"electrons_per_atom": 4.2, "centre_eV": -2.89, "lower_mark_eV": -4.9, "upper_mark_eV": -0.8}}, "states_at_the_fermi_level_per_eV_per_atom": 0.41, "mean_states_per_eV_per_atom_in_ranges_from_the_fermi_level": {"−1.5 to 0 eV": 0.68, "−0.3 to 0 eV": 0.51, "0 to 0.3 eV": 0.3, "0 to 1.5 eV": 0.38}, "shares_at_the_fermi_level_percent": {"Te 5p": 72, "Rh 4d": 17, "Hf 5d": 8, "Te 5s": 1, "the rest": 2}, "states_at_the_fermi_level_per_eV_per_atom_of_its_element": {"Rh 4d": 0.41, "Hf 5d": 0.2, "Te 5s": 0.006, "Te 5p": 0.44}}, "ground_state": {"method": "r²SCAN+rVV10", "program": "our DFT code", "energy_above_hull_meV_per_atom": 103, "magnetic_order": "none"}, "notes_on_the_results": {"notes": ["Part of Hf 5d lies far down, among the s bands, which pull its lower mark down to −9.0 eV, and can pull its centre too, which comes out at −3.08 eV, so neither is given as a value.", "Within 1.5 eV of the Fermi level the density of states, per eV and atom and averaged over about 0.1 eV, is highest (1.15) at the lower end of that range. Within 1.5 eV of the Fermi level it is lowest (0.13) at +0.60 eV."]}, "run_times": {"this_property": ["Our DFT code, r²SCAN+rVV10 single point with density of states (6 atoms, 270 k-points, 1,870-point k-mesh for the density of states): 26 s on 16 vCPUs (AMD EPYC)."]}}